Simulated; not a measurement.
{"formula": "BaF2", "space_group": "Fm-3m", "property": "relaxed structure and ground state", "method": {"name": "optB86b-vdW", "program": "VASP 6.6.1", "in_general": "The crystal is relaxed with density functional theory in VASP, a plane-wave PAW code, using optB86b-vdW, a nonlocal van der Waals functional, with spin. DFT starts from a learned potential's guess (PET-MAD or PET-OMat) where that lies near the starting structure, and from the starting structure too where the guess goes far. A few collinear magnetic orders are tried wherever a moment survives, and the relaxation keeps the starting symmetry unless such an order lowers it. All this is at 0 K, for perfectly ordered crystals, without zero-point energy, spin–orbit coupling or a Hubbard U. VASP gives the energies, forces and stresses, and our own optimiser moves the atoms and the cell, with the stress corrected for the finite cutoff."}, "values": {"volume_Å3_per_atom": 19.7, "density_g_per_cm3": 4.93, "formation_energy_eV_per_atom": -4.046, "band_gap_eV": 6.72, "least_direct_gap_eV": 6.83, "magnetic_order": "none"}, "structure": {"cell": {"a": 6.183}, "sites": [["Ba", "4a", 0, 0, 0], ["F", "8c", 0.25, 0.25, 0.25]], "relaxed_in": "optB86b-vdW", "starting_structure": "a measured one from the Crystallography Open Database", "before_relaxation": {"space_group": "Fm-3m", "cell": {"a": 6.2}, "sites": [["Ba", "4a", 0, 0, 0], ["F", "8c", 0.25, 0.25, 0.25]]}}, "measured": ["Measured at an unlisted temperature: a = 6.200 Å (Wyckoff, Crystal Structures, volume 1, 1963; COD 9009004). The relaxed volume is 0.8% smaller."], "notes_on_the_results": {"notes": ["Relaxed BaF₂: space group Fm-3m, 3 atoms in the primitive cell, 19.70 Å³ per atom, 4.93 g/cm³", "Neighbours: Ba has 8 F at 2.68 Å [BaF₈ cube]. F has 4 Ba at 2.68 Å.", "Formation energy: −4.046 eV per atom, from bcc Ba (space group Im-3m) and F₂ molecules.", "Magnetism: no moments survive from a start with parallel spins.", "Band gap (optB86b-vdW): 6.72 eV, indirect, from a point near k = (0.46, 0.46, 0) to Γ. The least direct gap is 6.83 eV, at Γ. Here k is in the reciprocal axes of the conventional cell."]}, "run_times": {"this_calculation": ["VASP, optB86b-vdW single point, 2 runs (3 atoms): 12 s (7×7×7 k-mesh) and 17 s (4×4×4 k-mesh, spin-polarised, light settings) on 16 vCPUs (AMD EPYC).", "The learned potential PET-OMat, finite-difference Hessian to precondition DFT's relaxation (3 atoms): 7 s on 4 vCPUs (AMD EPYC).", "VASP, optB86b-vdW relaxation (3 atoms, 4×4×4 k-mesh, 2 steps): 19 s on 16 vCPUs (AMD EPYC).", "VASP, optB86b-vdW single point with band energies (3 atoms, 6×6×6 k-mesh, bands at 57 k-points): 27 s on 16 vCPUs (Intel Xeon).", "Together these used 20 vCPU-minutes."]}}